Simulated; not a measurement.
{"formula": "CsMgPO4", "space_group": "P2_1/c", "property": "band gap", "method": {"name": "HSE06, without phonons or spin–orbit coupling, but for the values that name the coupling", "program": "dft"}, "notes": ["Coordinates of k are in the reciprocal axes of the conventional cell."], "structure": {"cell": {"a": 5.52, "b": 9.015, "c": 11.031, "beta": 119.34}, "sites": [["Cs", "4e", 0.0448, 0.0027, 0.2922], ["Mg", "4e", 0.3381, 0.6799, 0.5815], ["P", "4e", 0.3272, 0.2011, 0.0852], ["O", "4e", 0.0314, 0.2424, 0.4846], ["O", "4e", 0.3328, 0.0314, 0.0857], ["O", "4e", 0.4132, 0.2423, 0.732], ["O", "4e", 0.4716, 0.7385, 0.9625]], "relaxed_in": "r²SCAN", "starting_structure": "a measured one from the Crystallography Open Database"}, "values": {"band_gap_eV": 6.43, "gap_type": "indirect", "valence_top_at": "zone-boundary point k = (0.5, 0, 0)", "conduction_bottom_at": "Γ", "least_direct_gap_eV": 6.49, "least_direct_gap_at": "Γ", "band_gap_with_spin_orbit_eV": 6.43}, "ground_state": {"method": "r²SCAN", "program": "dft", "energy_above_hull_meV_per_atom": 0, "band_gap_eV": 5.39, "magnetic_order": "none"}, "notes_on_the_results": {"notes": ["Spin–orbit coupling doesn't change the gap in r²SCAN on this structure, and so is taken not to change HSE06's."], "on_the_method": {"known_error": "In our tests on 19 crystals other than halides to which it gave over 6 eV, HSE06 missed the measured gap, mostly an edge of absorption, by 0.65 eV on average, and was usually too narrow."}}, "run_times": {"this_property": ["HSE06 single point with band energies (28 atoms, 12 k-points, bands at 6 k-points): 31 s on 16 vCPUs (AMD EPYC).", "r²SCAN+SOC single point with band energies (28 atoms, 24 k-points, with a search for the band edges over many further k-points): 25 s on 16 vCPUs (AMD EPYC).", "Together these used 15 vCPU-minutes.", "Of these, the runs added for a study of the band edges with spin–orbit coupling (methods run: r²SCAN+SOC) used 6.7 vCPU-minutes.", "A calculation may also rest on runs that weren't added for it."]}}